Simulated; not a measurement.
{"material": "amorphous Ba₀.₇Ta₀.₃O₁.₄₅ on Si₃Ge", "family": "amorphous insulators on silicon, germanium and other cubic channels", "design": {"channel": "Si3Ge", "host": "Ba", "guest": "Ta", "share": 0.3, "nitrogen": 0}, "what": "one periodic stack of amorphous Ba₀.₇Ta₀.₃O₁.₄₅ and Si₃Ge(001), with two interfaces", "formula": "Ba28Ta12Ge24O74Si64", "method": "A stack is periodic, with two abrupt interfaces on Si₃Ge(001), and has no native oxide, interlayer, hydrogen or fixed charge. The insulator has just enough extra anions to take the electrons of the faces' cut bonds. The channel is an unstrained, ordered cell of eight atoms, and not a random alloy. The insulator was melted and quenched between the faces by the learned potential PET-MAD, with every mass set to 25 u, under restraints that keep the channel whole, its back bonds free of anions, the anions apart and the film unpolarised. Then r²SCAN relaxed it for up to about eight steps at one k-point, with the channel's inner planes held, and lined up the two sides by the potentials at their atoms. The insulator's edges are medians over 6 cells of the glass alone, which PET-MAD quenched and r²SCAN relaxed. They are from PBE0 with 1/ε∞ of exact exchange, in one snapshot of PET-MAD's zero-point and 300 K vibrations. The channel's edges are HSE06's at r²SCAN's lattice, with the valence edge raised as spin–orbit coupling raises r²SCAN's. The code is our DFT code, but for the channel's lattice and spin–orbit shift and the glass's ε∞, which are VASP's.", "check_against_measurements": {"summary": "This method failed its check, against internal photoemission from one group on 12 channels and photoemission from seven groups on silicon. Between channels, a change in the insulator's conduction edge over the channel's valence edge was 0.68 eV off (root mean square), where 0.5 was allowed and predicting no change gives 0.70. A change of insulator was 0.69 eV off for electrons, against 0.64, and 0.87 for holes, against 0.92. Without silica, both were about twice as far off as predicting no change. Against internal photoemission, the conduction edges of insulators other than silica lay 0.5 eV too low on silicon, on average, and 0.5 eV too high on germanium. Barriers for holes were 0.7 eV too high on average, and Al₂O₃'s and HfO₂'s on silicon 0.9 to 2.3 eV too high. Nine of the alloy channels weren't compared, SiGe among them. The channel's gap, which the barrier for electrons subtracts, is unchecked, as are the density, the permittivity and the bonds.", "properties": {}}, "caveats": ["The potential feels no long-range field, and it sets where the ions near the interface end up, and so the interface's dipole. Melting eight pairs again in r²SCAN moved their mean barriers by up to 0.7 eV, and the standard errors leave that out.", "A stack has a gap if r²SCAN gives it over 0.3 eV at its one k-point. The others are averaged in, and the mean is unsound if they are the majority.", "By our own rule, a cell is partly crystallised if its cations' strongest Bragg peak is over half a perfect crystal's. Glassy ones have 0.15 to 0.4 of it, and some lie between.", "The hybrid's gaps of these glasses can miss those of real films by about 2 eV either way. Silica's is 9.9 eV against a measured 8.9 (Afanas'ev and Stesmans, 2000)."], "this_stack": {"electron_barrier_ev": 1.724, "hole_barrier_ev": 2.471, "r2scan_gap_at_one_k_point_ev": 1.222}, "mean_of_all_stacks": {"electron_barrier_ev": 1.766, "hole_barrier_ev": 2.428, "percent_with_a_gap": 80.0}, "partly_crystallised": false, "strongest_bragg_peak_of_the_cations": 0.213, "mean_atom_of_the_channel_faces": {"bonds_to_insulator_anions": 2.0, "bonds_to_insulator_cations": 0.0, "bonds_along_the_face": 0.0, "share_with_under_four_bonds": 0.0}, "largest_force_left_ev_angstrom": 0.185, "quench_ps": 14.4, "structure_from_learned_potential": {"lattice_angstrom": [[10.99, 0.0, 0.0], [0.0, 10.99, 0.0], [0.0, 0.0, 34.894]], "sites_fractional": [["Si", 0.0368, 0.0155, 0.4014], ["Si", 0.2246, 0.2354, 0.3908], ["Si", 0.9817, 0.4709, 0.3899], ["Si", 0.2835, 0.767, 0.3917], ["Si", 0.4815, 0.9792, 0.3975], ["Si", 0.7726, 0.2747, 0.3935], ["Si", 0.512, 0.5279, 0.3922], ["Si", 0.7287, 0.7203, 0.3999], ["Ge", 0.117, 0.3656, 0.3493], ["Si", 0.3793, 0.1261, 0.3574], ["Ge", 0.1264, 0.8731, 0.3573], ["Si", 0.3843, 0.6336, 0.3503], ["Ge", 0.6219, 0.3757, 0.3561], ["Si", 0.8837, 0.1211, 0.3601], ["Ge", 0.6271, 0.869, 0.3591], ["Si", 0.8735, 0.6259, 0.3571], ["Si", 0.991, 0.2395, 0.3134], ["Ge", 0.2522, 0.0016, 0.3159], ["Si", 0.9991, 0.7491, 0.3169], ["Ge", 0.2512, 0.5019, 0.3144], ["Si", 0.4991, 0.249, 0.3162], ["Ge", 0.7529, 0.0006, 0.3184], ["Si", 0.5068, 0.7565, 0.3134], ["Ge", 0.7501, 0.5021, 0.3153], ["Si", 0.1236, 0.1264, 0.2756], ["Si", 0.3764, 0.3736, 0.2756], ["Si", 0.1236, 0.6264, 0.2756], ["Si", 0.3764, 0.8736, 0.2756], ["Si", 0.6236, 0.1264, 0.2756], ["Si", 0.8764, 0.3736, 0.2756], ["Si", 0.6236, 0.6264, 0.2756], ["Si", 0.8764, 0.8736, 0.2756], ["Si", 0.9986, 0.0014, 0.2371], ["Si", 0.2514, 0.2486, 0.2371], ["Si", 0.9986, 0.5014, 0.2371], ["Si", 0.2514, 0.7486, 0.2371], ["Si", 0.4986, 0.0014, 0.2371], ["Si", 0.7514, 0.2486, 0.2371], ["Si", 0.4986, 0.5014, 0.2371], ["Si", 0.7514, 0.7486, 0.2371], ["Ge", 0.1236, 0.3736, 0.1977], ["Si", 0.3764, 0.1264, 0.1977], ["Ge", 0.1236, 0.8736, 0.1977], ["Si", 0.3764, 0.6264, 0.1977], ["Ge", 0.6236, 0.3736, 0.1977], ["Si", 0.8764, 0.1264, 0.1977], ["Ge", 0.6236, 0.8736, 0.1977], ["Si", 0.8764, 0.6264, 0.1977], ["Si", 0.9986, 0.2486, 0.1575], ["Ge", 0.2514, 0.0014, 0.1575], ["Si", 0.9986, 0.7486, 0.1575], ["Ge", 0.2514, 0.5014, 0.1575], ["Si", 0.4986, 0.2486, 0.1575], ["Ge", 0.7514, 0.0014, 0.1575], ["Si", 0.4986, 0.7486, 0.1575], ["Ge", 0.7514, 0.5014, 0.1575], ["Si", 0.1236, 0.1264, 0.1181], ["Si", 0.3764, 0.3736, 0.1181], ["Si", 0.1236, 0.6264, 0.1181], ["Si", 0.3764, 0.8736, 0.1181], ["Si", 0.6236, 0.1264, 0.1181], ["Si", 0.8764, 0.3736, 0.1181], ["Si", 0.6236, 0.6264, 0.1181], ["Si", 0.8764, 0.8736, 0.1181], ["Si", 0.9999, 0.9999, 0.0784], ["Si", 0.251, 0.2488, 0.0788], ["Si", 0.0, 0.4982, 0.0801], ["Si", 0.2502, 0.7514, 0.0792], ["Si", 0.5026, 0.0, 0.0793], ["Si", 0.7489, 0.2496, 0.0791], ["Si", 0.4996, 0.501, 0.0781], ["Si", 0.754, 0.7466, 0.0785], ["Ge", 0.1148, 0.3655, 0.0395], ["Si", 0.3814, 0.1286, 0.0402], ["Ge", 0.1199, 0.8698, 0.0378], ["Si", 0.3804, 0.6342, 0.0398], ["Ge", 0.6232, 0.3725, 0.0376], ["Si", 0.8756, 0.1264, 0.0402], ["Ge", 0.6314, 0.8744, 0.0392], ["Si", 0.8832, 0.6235, 0.0399], ["Si", 0.9737, 0.2564, 0.9975], ["Ge", 0.2708, 0.9853, 0.0007], ["Si", 0.0148, 0.7269, 0.9975], ["Ge", 0.2279, 0.5198, 0.005], ["Si", 0.5205, 0.2259, 0.9978], ["Ge", 0.7469, 0.0145, 0.9961], ["Si", 0.4892, 0.776, 0.9996], ["Ge", 0.7762, 0.4818, 0.9989], ["O", 0.248, 0.0281, 0.9524], ["Ba", 0.3281, 0.8475, 0.6561], ["Ta", 0.8761, 0.6258, 0.5738], ["O", 0.5288, 0.0323, 0.4384], ["Ba", 0.0285, 0.0958, 0.676], ["O", 0.8741, 0.3564, 0.9822], ["O", 0.2712, 0.4605, 0.961], ["Ba", 0.6808, 0.3219, 0.7606], ["O", 0.7385, 0.5515, 0.7931], ["O", 0.0184, 0.9504, 0.4415], ["O", 0.4637, 0.309, 0.7752], ["O", 0.3238, 0.1737, 0.8635], ["Ba", 0.2914, 0.469, 0.761], ["O", 0.3731, 0.8767, 0.4094], ["Ta", 0.7389, 0.0165, 0.7272], ["O", 0.497, 0.4531, 0.6275], ["O", 0.7631, 0.8532, 0.7424], ["Ba", 0.4148, 0.0862, 0.7738], ["O", 0.782, 0.9921, 0.9473], ["O", 0.0683, 0.5144, 0.4256], ["O", 0.8031, 0.9706, 0.6751], ["O", 0.1165, 0.672, 0.7539], ["Ba", 0.0362, 0.9282, 0.5649], ["Ta", 0.6602, 0.9686, 0.8374], ["O", 0.2837, 0.4867, 0.5606], ["O", 0.0462, 0.1663, 0.867], ["Ta", 0.1824, 0.2318, 0.8409], ["Ba", 0.6656, 0.8921, 0.6207], ["O", 0.4177, 0.9887, 0.545], ["O", 0.8937, 0.7441, 0.6119], ["O", 0.6884, 0.2642, 0.5126], ["Ba", 0.4965, 0.5138, 0.9415], ["O", 0.3628, 0.2353, 0.5941], ["O", 0.1765, 0.194, 0.7894], ["O", 0.8276, 0.9231, 0.8418], ["O", 0.1336, 0.7859, 0.8716], ["Ta", 0.2999, 0.6567, 0.5543], ["O", 0.1199, 0.629, 0.9847], ["O", 0.2474, 0.3269, 0.4271], ["O", 0.7907, 0.973, 0.5651], ["O", 0.2418, 0.6814, 0.4282], ["Ba", 0.1218, 0.3235, 0.5378], ["O", 0.5974, 0.8677, 0.8774], ["O", 0.0972, 0.9271, 0.7773], ["O", 0.7957, 0.334, 0.8391], ["O", 0.7342, 0.5319, 0.9541], ["O", 0.6996, 0.2282, 0.4311], ["Ba", 0.5573, 0.7168, 0.7603], ["Ba", 0.9822, 0.7524, 0.8192], ["O", 0.8766, 0.3764, 0.4059], ["Ba", 0.5238, 0.4083, 0.5528], ["O", 0.3926, 0.8819, 0.9878], ["Ba", 0.3742, 0.7584, 0.8521], ["Ba", 0.4512, 0.4146, 0.8453], ["O", 0.1037, 0.8639, 0.6931], ["O", 0.6351, 0.1103, 0.8656], ["O", 0.4107, 0.5985, 0.8002], ["Ta", 0.1681, 0.8269, 0.7414], ["Ba", 0.6505, 0.8048, 0.5045], ["O", 0.6761, 0.0391, 0.5032], ["Ba", 0.054, 0.95, 0.9159], ["Ba", 0.0097, 0.7307, 0.4663], ["O", 0.9595, 0.78, 0.9589], ["Ba", 0.8634, 0.3502, 0.6216], ["O", 0.6399, 0.5324, 0.8737], ["Ba", 0.5329, 0.207, 0.6495], ["Ba", 0.9377, 0.0969, 0.7999], ["O", 0.4484, 0.5438, 0.7047], ["Ba", 0.502, 0.0182, 0.9241], ["Ta", 0.607, 0.1675, 0.474], ["O", 0.1997, 0.1026, 0.543], ["O", 0.7781, 0.7629, 0.4406], ["Ta", 0.7728, 0.5013, 0.843], ["O", 0.6403, 0.6859, 0.6645], ["O", 0.5315, 0.9066, 0.8052], ["O", 0.707, 0.0658, 0.7839], ["O", 0.9029, 0.5858, 0.8646], ["O", 0.4222, 0.4983, 0.4285], ["O", 0.8638, 0.1379, 0.7293], ["Ba", 0.2357, 0.2516, 0.9363], ["O", 0.2026, 0.9901, 0.613], ["O", 0.456, 0.2189, 0.4869], ["Ta", 0.5714, 0.5301, 0.6689], ["O", 0.2945, 0.6903, 0.6062], ["O", 0.0667, 0.2953, 0.6447], ["O", 0.6234, 0.1246, 0.9853], ["O", 0.457, 0.674, 0.5356], ["Ta", 0.7603, 0.1342, 0.549], ["Ba", 0.305, 0.0215, 0.4837], ["O", 0.9942, 0.5041, 0.5782], ["O", 0.3578, 0.5738, 0.8892], ["O", 0.6868, 0.4162, 0.6848], ["O", 0.8697, 0.7112, 0.5273], ["O", 0.02, 0.1902, 0.9593], ["O", 0.5504, 0.735, 0.9605], ["O", 0.6844, 0.1991, 0.5921], ["O", 0.5857, 0.0751, 0.7117], ["O", 0.1808, 0.755, 0.5298], ["O", 0.4651, 0.2651, 0.957], ["Ba", 0.8165, 0.2175, 0.9084], ["O", 0.2241, 0.4991, 0.4886], ["Ta", 0.3284, 0.069, 0.5829], ["Ba", 0.7531, 0.7421, 0.9206], ["Ba", 0.8797, 0.7467, 0.6888], ["O", 0.9152, 0.1955, 0.5526], ["O", 0.7344, 0.5407, 0.5815], ["O", 0.1926, 0.3983, 0.8453], ["Ta", 0.2472, 0.5008, 0.4391], ["Ba", 0.135, 0.5765, 0.9034], ["O", 0.4508, 0.0109, 0.6231], ["Ba", 0.2443, 0.4385, 0.6303], ["O", 0.3352, 0.8478, 0.7355], ["O", 0.6191, 0.6194, 0.4078], ["O", 0.1405, 0.1241, 0.408]]}, "structure_after_r2scan": {"lattice_angstrom": [[10.99, 0.0, 0.0], [0.0, 10.99, 0.0], [0.0, 0.0, 34.894]], "sites_fractional": [["Si", 0.0337, 0.0185, 0.4012], ["Si", 0.2203, 0.2384, 0.3925], ["Si", 0.975, 0.469, 0.3905], ["Si", 0.278, 0.7689, 0.3883], ["Si", 0.4723, 0.9792, 0.3954], ["Si", 0.766, 0.2755, 0.3945], ["Si", 0.5083, 0.532, 0.3908], ["Si", 0.7232, 0.7221, 0.3991], ["Ge", 0.1136, 0.3666, 0.3501], ["Si", 0.3747, 0.1308, 0.3577], ["Ge", 0.1212, 0.877, 0.3562], ["Si", 0.3833, 0.636, 0.3486], ["Ge", 0.618, 0.3764, 0.3565], ["Si", 0.8803, 0.124, 0.3611], ["Ge", 0.6231, 0.8715, 0.3589], ["Si", 0.8713, 0.6268, 0.3578], ["Si", 0.99, 0.239, 0.3136], ["Ge", 0.2517, 0.0034, 0.3156], ["Si", 0.9971, 0.7483, 0.3164], ["Ge", 0.25, 0.501, 0.3144], ["Si", 0.4981, 0.2488, 0.3158], ["Ge", 0.7529, 0.0015, 0.3181], ["Si", 0.5078, 0.7577, 0.3124], ["Ge", 0.7493, 0.5018, 0.3155], ["Si", 0.1236, 0.1264, 0.2756], ["Si", 0.3764, 0.3736, 0.2756], ["Si", 0.1236, 0.6264, 0.2756], ["Si", 0.3764, 0.8736, 0.2756], ["Si", 0.6236, 0.1264, 0.2756], ["Si", 0.8764, 0.3736, 0.2756], ["Si", 0.6236, 0.6264, 0.2756], ["Si", 0.8764, 0.8736, 0.2756], ["Si", 0.9986, 0.0014, 0.2371], ["Si", 0.2514, 0.2486, 0.2371], ["Si", 0.9986, 0.5014, 0.2371], ["Si", 0.2514, 0.7486, 0.2371], ["Si", 0.4986, 0.0014, 0.2371], ["Si", 0.7514, 0.2486, 0.2371], ["Si", 0.4986, 0.5014, 0.2371], ["Si", 0.7514, 0.7486, 0.2371], ["Ge", 0.1236, 0.3736, 0.1977], ["Si", 0.3764, 0.1264, 0.1977], ["Ge", 0.1236, 0.8736, 0.1977], ["Si", 0.3764, 0.6264, 0.1977], ["Ge", 0.6236, 0.3736, 0.1977], ["Si", 0.8764, 0.1264, 0.1977], ["Ge", 0.6236, 0.8736, 0.1977], ["Si", 0.8764, 0.6264, 0.1977], ["Si", 0.9986, 0.2486, 0.1575], ["Ge", 0.2514, 0.0014, 0.1575], ["Si", 0.9986, 0.7486, 0.1575], ["Ge", 0.2514, 0.5014, 0.1575], ["Si", 0.4986, 0.2486, 0.1575], ["Ge", 0.7514, 0.0014, 0.1575], ["Si", 0.4986, 0.7486, 0.1575], ["Ge", 0.7514, 0.5014, 0.1575], ["Si", 0.1236, 0.1264, 0.1181], ["Si", 0.3764, 0.3736, 0.1181], ["Si", 0.1236, 0.6264, 0.1181], ["Si", 0.3764, 0.8736, 0.1181], ["Si", 0.6236, 0.1264, 0.1181], ["Si", 0.8764, 0.3736, 0.1181], ["Si", 0.6236, 0.6264, 0.1181], ["Si", 0.8764, 0.8736, 0.1181], ["Si", 0.9999, 0.0002, 0.0787], ["Si", 0.2504, 0.2495, 0.0789], ["Si", 0.0008, 0.4977, 0.0802], ["Si", 0.2502, 0.7519, 0.0792], ["Si", 0.503, 0.9999, 0.0797], ["Si", 0.7483, 0.2502, 0.0792], ["Si", 0.4994, 0.5012, 0.0785], ["Si", 0.7539, 0.7469, 0.0791], ["Ge", 0.1165, 0.3668, 0.0389], ["Si", 0.382, 0.1295, 0.0411], ["Ge", 0.1201, 0.8721, 0.0379], ["Si", 0.3817, 0.6343, 0.0401], ["Ge", 0.6228, 0.3745, 0.0379], ["Si", 0.8763, 0.1275, 0.0406], ["Ge", 0.6314, 0.8739, 0.0397], ["Si", 0.8827, 0.6241, 0.0409], ["Si", 0.9716, 0.2595, 0.9979], ["Ge", 0.2735, 0.9869, 0.0016], ["Si", 0.0144, 0.7267, 0.9988], ["Ge", 0.2309, 0.522, 0.0052], ["Si", 0.5201, 0.2273, 0.9989], ["Ge", 0.7447, 0.0165, 0.9973], ["Si", 0.4896, 0.7754, 0.0001], ["Ge", 0.7754, 0.4853, 0.9998], ["O", 0.2506, 0.0309, 0.9535], ["Ba", 0.2754, 0.832, 0.649], ["Ta", 0.8791, 0.6211, 0.5733], ["O", 0.5186, 0.0294, 0.4369], ["Ba", 0.996, 0.0931, 0.6687], ["O", 0.8711, 0.359, 0.983], ["O", 0.2754, 0.4686, 0.9604], ["Ba", 0.6493, 0.3243, 0.7519], ["O", 0.6925, 0.5147, 0.7963], ["O", 0.0155, 0.9529, 0.4417], ["O", 0.4342, 0.3172, 0.7684], ["O", 0.3102, 0.128, 0.8535], ["Ba", 0.2642, 0.4738, 0.7544], ["O", 0.3657, 0.8765, 0.408], ["Ta", 0.7155, 0.0225, 0.7245], ["O", 0.4668, 0.4574, 0.6192], ["O", 0.7298, 0.8561, 0.738], ["Ba", 0.3841, 0.0942, 0.7745], ["O", 0.7755, 0.99, 0.9483], ["O", 0.0607, 0.5107, 0.427], ["O", 0.7742, 0.9738, 0.6715], ["O", 0.0971, 0.68, 0.7552], ["Ba", 0.0065, 0.9225, 0.559], ["Ta", 0.6451, 0.973, 0.8342], ["O", 0.2503, 0.4701, 0.5548], ["O", 0.0376, 0.1454, 0.8683], ["Ta", 0.1721, 0.219, 0.8442], ["Ba", 0.6115, 0.914, 0.6205], ["O", 0.3919, 0.9829, 0.5491], ["O", 0.927, 0.7353, 0.6095], ["O", 0.6653, 0.251, 0.5146], ["Ba", 0.4996, 0.5151, 0.9394], ["O", 0.3279, 0.236, 0.5917], ["O", 0.1517, 0.2316, 0.7918], ["O", 0.8121, 0.931, 0.8361], ["O", 0.122, 0.7912, 0.8729], ["Ta", 0.27, 0.641, 0.5433], ["O", 0.1203, 0.63, 0.9859], ["O", 0.2403, 0.3299, 0.4293], ["O", 0.7545, 0.9505, 0.5633], ["O", 0.2314, 0.6822, 0.4238], ["Ba", 0.0892, 0.3122, 0.5285], ["O", 0.5899, 0.8673, 0.8742], ["O", 0.0864, 0.9413, 0.7756], ["O", 0.8397, 0.3244, 0.8376], ["O", 0.7336, 0.5412, 0.9558], ["O", 0.6925, 0.2291, 0.4325], ["Ba", 0.5164, 0.7357, 0.7526], ["Ba", 0.9717, 0.7652, 0.8208], ["O", 0.8698, 0.3768, 0.4081], ["Ba", 0.4735, 0.3867, 0.5456], ["O", 0.3915, 0.8803, 0.9884], ["Ba", 0.3544, 0.7817, 0.8487], ["Ba", 0.4373, 0.4398, 0.8388], ["O", 0.0676, 0.8624, 0.6921], ["O", 0.6276, 0.1115, 0.8644], ["O", 0.3784, 0.6136, 0.7944], ["Ta", 0.1428, 0.8337, 0.7394], ["Ba", 0.6452, 0.7903, 0.5046], ["O", 0.6528, 0.0282, 0.5018], ["Ba", 0.053, 0.9563, 0.92], ["Ba", 0.9986, 0.7295, 0.4621], ["O", 0.9566, 0.7786, 0.9602], ["Ba", 0.8293, 0.3451, 0.6177], ["O", 0.644, 0.4568, 0.8776], ["Ba", 0.4906, 0.2177, 0.6488], ["Ba", 0.9176, 0.1194, 0.7978], ["O", 0.4026, 0.5504, 0.6942], ["Ba", 0.5036, 0.0116, 0.9252], ["Ta", 0.5904, 0.1602, 0.4723], ["O", 0.1751, 0.0987, 0.5391], ["O", 0.7699, 0.766, 0.4403], ["Ta", 0.7675, 0.4764, 0.8425], ["O", 0.5966, 0.6995, 0.6587], ["O", 0.5106, 0.9145, 0.8027], ["O", 0.6856, 0.0724, 0.7805], ["O", 0.8735, 0.5955, 0.8613], ["O", 0.4151, 0.5021, 0.4265], ["O", 0.8453, 0.1377, 0.7257], ["Ba", 0.2369, 0.2575, 0.938], ["O", 0.1589, 0.9921, 0.6101], ["O", 0.439, 0.2111, 0.4854], ["Ta", 0.533, 0.5402, 0.6607], ["O", 0.2567, 0.6809, 0.5949], ["O", 0.0275, 0.3039, 0.6451], ["O", 0.6219, 0.1252, 0.9863], ["O", 0.4315, 0.6551, 0.5297], ["Ta", 0.73, 0.1158, 0.5492], ["Ba", 0.2897, 0.9953, 0.4841], ["O", 0.982, 0.4851, 0.5734], ["O", 0.3638, 0.5954, 0.8864], ["O", 0.6447, 0.428, 0.6801], ["O", 0.8621, 0.7033, 0.5264], ["O", 0.0184, 0.1935, 0.9596], ["O", 0.5511, 0.738, 0.9604], ["O", 0.6515, 0.1696, 0.5936], ["O", 0.5664, 0.09, 0.7087], ["O", 0.1639, 0.7588, 0.52], ["O", 0.4646, 0.2677, 0.9582], ["Ba", 0.8098, 0.2167, 0.9074], ["O", 0.2258, 0.5269, 0.4875], ["Ta", 0.2918, 0.0697, 0.5825], ["Ba", 0.7547, 0.7457, 0.9204], ["Ba", 0.8446, 0.7539, 0.6821], ["O", 0.887, 0.1721, 0.5542], ["O", 0.7355, 0.5544, 0.5897], ["O", 0.2015, 0.3703, 0.8663], ["Ta", 0.2414, 0.5067, 0.4376], ["Ba", 0.1413, 0.5834, 0.905], ["O", 0.3986, 0.0179, 0.6272], ["Ba", 0.2, 0.4451, 0.6236], ["O", 0.3083, 0.8551, 0.7295], ["O", 0.6163, 0.619, 0.4081], ["O", 0.1391, 0.1251, 0.4098]]}, "definitions": "The barrier for holes is the channel's valence edge less the insulator's, and that for electrons is the insulator's conduction edge less the channel's. By our own rule, the glass's valence edge passes over one filled level for every 20 anions, which in oxides usually puts it 0.2 to 0.7 eV under the highest, and with nitrogen can put it further. Its conduction edge passes over up to as many empty levels that are spread over fewer than ten atoms.", "run_times": ["r²SCAN and HSE06 on the channel's crystal in our DFT code (8 atoms): 120 s on 16 vCPUs (Intel Xeon).", "melt, quench and vibrations of the glass with PET-MAD, 6 runs (98 atoms): 1,213 to 2,174 s each on 4 vCPUs (AMD EPYC, Intel Xeon).", "r²SCAN relaxation of the glass in our DFT code, 6 runs (98 atoms): 298 to 1,382 s each on 16 vCPUs (Intel Xeon).", "levels of the glass in our DFT code, once with HSE06 and twice with dielectric-dependent PBE0, 6 runs (98 atoms): 363 to 659 s each on 16 vCPUs (AMD EPYC, Intel Xeon).", "melt and quench of the insulator on the channel with PET-MAD, 10 runs (202 atoms): 482 to 1,589 s each on 16 vCPUs (AMD EPYC, Intel Xeon).", "r²SCAN relaxation of the stack in our DFT code, 10 runs (202 atoms): 162 to 813 s each on 16 vCPUs (AMD EPYC, Intel Xeon)."]}